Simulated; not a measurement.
{"formula": "Sr3TiVO7", "space_group": "I4mm", "property": "relaxed structure and formation energy", "method": {"name": "r²SCAN+U (U = 1.4 eV on Ti and 1 eV on V)", "program": "dft", "known_error": "On oxides and halides with a U in our tests, it missed measured formation enthalpies by 0.03 eV per atom and volumes by 1% on average. Its competing phases and elements may have used any of our builds. Put on one zero, their energies agreed within 0.13 meV per atom in nine of ten, but about one magnetic run in fifty ended in another state."}, "notes": ["The hull is built from a list of measured and predicted phases of these elements, in the same method. Most of those were relaxed by a learned potential and then loosely by DFT, which in a few left the potential's cell as it was.", "The energies of the metals with a U, and of O₂, F₂ and Cl₂, each have a shift that is fitted to measured formation enthalpies.", "A label such as Sr1 counts that element's sites, in the structure's order.", "The formation energy is relative to fcc Sr (ferromagnetic in r²SCAN, unlike the real metal; the moments lower that metal by about 8 meV per Sr atom), Ti's fitted energy, V's fitted energy and O₂'s fitted energy.", "Our list of phases has no other structure of this formula, so none was compared.", "Its gap is called direct or indirect in the zone of the magnetic cell, which is twice as large as the crystal's primitive cell and folds its bands.", "In our tests on six oxides and oxyhalides of Ti or V with one d electron, the gap in r²SCAN with a U was 0.1 to 0.7 eV too narrow in three, but about 0.8 too wide in the three whose measured gaps are only 0.1 to 0.2 eV.", "r²SCAN+U can choose the wrong magnetic order, or give one to a crystal that really has none.", "A U can give moments to a compound with one d electron that really has none, as it does the metal SrVO₃, and VO₂, whose ions really pair."], "caution": "Some of these results are doubtful; see the notes after them.", "values": {"formation_energy_eV_per_atom": -3.197, "energy_above_hull_meV_per_atom": 4, "band_gap_eV": 0.7, "gap_is_direct": false, "least_direct_gap_eV": 0.84, "density_g_per_cm3": 5.13, "volume_Å3_per_atom": 12.77, "magnetic_order": "antiferromagnetic", "kind_of_order_is_decided_in_this_method": false, "net_moment_μB_per_formula_unit": 0.0, "dimensions_of_bonding": 3, "is_polar": true, "nearest_neighbours_Å": {"V–O": 1.87, "Ti–O": 1.94, "Sr–O": 2.49}, "neighbours": {"Sr1 and Sr3": "9 O at 2.49 to 2.77 Å", "Sr2": "12 O (4 at 2.69, 4 at 2.77 and 4 at 2.79 Å) [SrO₁₂ cuboctahedron]", "Ti": "6 O (1 at 1.94, 4 at 1.96 and 1 at 2.00 Å) [TiO₆ octahedron]", "V": "6 O (1 at 1.87, 1 at 1.91 and 4 at 1.96 Å) [VO₆ octahedron]", "O1": "1 V at 1.87 Å and 5 Sr (1 at 2.49 and 4 at 2.77 Å)", "O2": "1 V at 1.91 Å, 1 Ti at 2.00 Å (V–O–Ti 180°) and 4 Sr at 2.77 Å", "O3": "1 Ti at 1.94 Å and 5 Sr (1 at 2.51 and 4 at 2.77 Å)", "O4": "2 V at 1.96 Å (178° apart) and 4 Sr (2 at 2.59 and 2 at 2.69 Å)", "O5": "2 Ti at 1.96 Å (178° apart) and 4 Sr (2 at 2.65 and 2 at 2.79 Å)"}, "shortest_distances_of_other_pairs_Å": {"Sr–V": 3.22, "Sr–Ti": 3.27, "Sr–Sr": 3.54, "Ti–V": 3.91, "Ti–Ti": 3.91, "V–V": 3.91}, "lowest_mixture_of_other_formulas": [{"formula": "Sr16V12O39", "space_group": "P1", "share_of_atoms": 0.399, "formation_energy_eV_per_atom": -2.97, "structure_is_from": "the Materials Project"}, {"formula": "Sr3Ti2O7", "space_group": "I4/mmm", "share_of_atoms": 0.357, "formation_energy_eV_per_atom": -3.411, "structure_is_from": "the Materials Project"}, {"formula": "Sr2TiO4", "space_group": "I4/mmm", "share_of_atoms": 0.167, "formation_energy_eV_per_atom": -3.37, "structure_is_from": "the Materials Project"}, {"formula": "Sr3V2O8", "space_group": "R-3m", "share_of_atoms": 0.077, "formation_energy_eV_per_atom": -3.057, "structure_is_from": "the Materials Project"}], "energy_above_that_mixture_meV_per_atom": 4}, "structure": {"cell": {"a": 3.911, "c": 20.034}, "sites": [["Sr", "2a", 0, 0, 0], ["Sr", "2a", 0, 0, 0.1766], ["Sr", "2a", 0, 0, 0.365], ["Ti", "2a", 0, 0, 0.7778], ["V", "2a", 0, 0, 0.5828], ["O", "2a", 0, 0, 0.4893], ["O", "2a", 0, 0, 0.6779], ["O", "2a", 0, 0, 0.8747], ["O", "4b", 0, 0.5, 0.0844], ["O", "4b", 0, 0.5, 0.276]], "relaxed_in": "r²SCAN+U (U = 1.4 eV on Ti and 1 eV on V)", "before_relaxation": {"source": "a calculated one, made by putting other elements into a structure from the Materials Project or the Crystallography Open Database and relaxing it with the learned potential PET-OMat", "space_group": "I4mm", "cell": {"a": 3.95, "c": 20.257}, "sites": [["Sr", "2a", 0, 0, 0], ["Sr", "2a", 0, 0, 0.1791], ["Sr", "2a", 0, 0, 0.3658], ["Ti", "2a", 0, 0, 0.7798], ["V", "2a", 0, 0, 0.5842], ["O", "2a", 0, 0, 0.4892], ["O", "2a", 0, 0, 0.6795], ["O", "2a", 0, 0, 0.8756], ["O", "4b", 0, 0.5, 0.0853], ["O", "4b", 0, 0.5, 0.2776]]}}, "notes_on_the_results": {"notes": ["A learned potential took the relaxation's first steps, and DFT finished it. Its relaxation looked for no distortion of lower symmetry, except any that an order of spins or orbitals brings. A separate calculation of its harmonic phonons, in the same method, gave an imaginary mode. That may mean that the crystal would distort at 0 K, but in a metal or a magnet it can also be only an error of that calculation. These values are for the structure as given.", "Through its 9 O, Sr1 shares faces with 5 Sr and 4 V, edges with 4 Sr, and corners with 8 Sr and 1 Ti. Through its 12 O, Sr2 shares faces with 6 Sr, 4 Ti and 4 V, and corners with 12 Sr. Through its 9 O, Sr3 shares faces with 5 Sr and 4 Ti, edges with 4 Sr, and corners with 8 Sr and 1 V. Through its 6 O, Ti shares faces with 8 Sr, and corners with 1 Sr, 4 Ti (Ti–O–Ti 178°) and 1 V. Through its 6 O, V shares faces with 8 Sr, and corners with 1 Sr, 1 Ti and 4 V (V–O–V 178°).", "The magnetic order is undecided, since a last start reached a state below the one that is given, and no other orders were tried there.", "Relaxed from bonds that are long and short in turn from ion to ion, which the starting structure's symmetry forbids, the crystal reaches a state with parallel spins that lies 23 meV per V below the state that is given, with a gap of about 0.6 eV. That shifts atoms by up to 0.06 Å, and the gain includes any tilts or other moves that come with it. So it would distort, and the values are the undistorted crystal's.", "Occupations of the d shells' natural orbitals, out of 1 for each spin, with U = 1.4 eV on Ti and 1 eV on V: Ti, 0.30, 0.29, 0.18 × 2, 0.17 in both spins; V, majority 0.98, 0.36, 0.29, 0.23 × 2 and minority 0.32, 0.28, 0.19 × 2, 0.16.", "The electrons with a U may settle in several states, and this is the lowest that a search found in this cell."]}, "run_times": {"relaxation_and_ground_state": ["r²SCAN+U single point, 11 runs: from 10 s (12 atoms, 128 k-points, light settings) to 80 s (24 atoms, 32 k-points, spin-polarised) on 4 vCPUs, summing to 5.3 min.", "r²SCAN+U single point, 9 runs (24 atoms, spin-polarised): from 16 s (64 k-points, light settings) to 92 s (160 k-points) on 16 vCPUs (AMD EPYC), summing to 5.2 min.", "r²SCAN+U search for the lowest filling of the orbitals, 5 runs (spin-polarised, light settings): from 30 s (24 atoms, 15 k-points) to 13 min (24 atoms, 10 k-points) on 4 vCPUs, summing to 28 min.", "r²SCAN+U relaxation, 7 runs (spin-polarised): from 17 s (12 atoms, 128 k-points, 7 steps) to 1.9 min (24 atoms, 64 k-points, 9 steps) on 16 vCPUs, summing to 8.1 min.", "r²SCAN+U single point (24 atoms, 32 k-points, spin-polarised): 85 s on 4 vCPUs (AMD EPYC).", "r²SCAN+U single point with band energies, 2 runs (24 atoms, 128 k-points, spin-polarised): 37 s (bands at 12 k-points) and 67 s (bands at 79 k-points) on 16 vCPUs (AMD EPYC).", "Together these used 6.3 vCPU-hours."]}}